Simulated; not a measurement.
{"formula": "Tl3GeTe3", "space_group": "P-1", "property": "Bader charges", "method": {"name": "r²SCAN+rVV10, with Bader's analysis of the density", "program": "our DFT code", "known_error": "In our tests on over 100 crystals, our DFT code's and VASP's mean charges of an element differed by 0.01 e in the median, and by about 0.3 e at most, in perchlorates, where our DFT code's match a calculation with all the electrons."}, "notes": ["A Bader charge is not an oxidation state: in a salt it's usually smaller, and in an alloy it also counts how the atoms share the space.", "Our own script averages the atoms' charges, and gives any maximum of the density on a bond between two like atoms of a non-metal or metalloid to those atoms.", "The values leave out spin–orbit coupling.", "The remaining notes are on the crystal's structure and ground state.", "Without spin–orbit coupling, a narrow gap in r²SCAN+rVV10 of a compound of Sb, Te, Hg or Tl can be too wide as well as too narrow.", "With spin–orbit coupling a gap in r²SCAN+rVV10 is usually too narrow, so it needn't be nearer the real one than the gap without."], "caution": "The crystal's structure or ground state is in some doubt; see the notes after the results.", "structure": {"cell": {"a": 9.477, "b": 9.712, "c": 10.528, "alpha": 89.39, "beta": 83.5, "gamma": 79.01}, "sites": [["Tl", "2i", 0.01, 0.3824, 0.3579], ["Tl", "2i", 0.141, 0.2232, 0.9129], ["Tl", "2i", 0.1843, 0.7155, 0.2374], ["Tl", "2i", 0.3082, 0.8501, 0.8418], ["Tl", "2i", 0.4029, 0.0408, 0.3564], ["Tl", "2i", 0.4023, 0.4343, 0.6547], ["Ge", "2i", 0.0778, 0.9818, 0.5859], ["Ge", "2i", 0.4076, 0.4272, 0.0151], ["Te", "2i", 0.0825, 0.0712, 0.2115], ["Te", "2i", 0.1853, 0.208, 0.594], ["Te", "2i", 0.1841, 0.5627, 0.9163], ["Te", "2i", 0.2858, 0.7701, 0.524], ["Te", "2i", 0.3671, 0.3818, 0.2573], ["Te", "2i", 0.5034, 0.1957, 0.8909]], "relaxed_in": "r²SCAN+rVV10", "starting_structure": "a calculated one from the Materials Project"}, "values": {"mean_charges_e": {"Tl": 0.44, "Ge": 0.34, "Te": -0.55}, "mean_basin_volumes_Å3": {"Tl": 31.9, "Ge": 18.9, "Te": 40.6}}, "ground_state": {"method": "r²SCAN+rVV10", "program": "our DFT code", "energy_above_hull_meV_per_atom": 0, "magnetic_order": "none"}, "notes_on_the_results": {"notes": ["The remaining notes are on the crystal's structure and ground state.", "The ground state's band edges weren't searched for again with spin–orbit coupling, so its gap with that may be too wide."]}, "run_times": {"this_property": ["Our DFT code, r²SCAN+rVV10 single point with Bader charges (28 atoms, 48 k-points): 57 s on 16 vCPUs (AMD EPYC)."]}}